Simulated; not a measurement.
{"property": "migration barrier of a dopant or an impurity", "host": "GaSb", "host_structure": "zinc-blende", "guest": "Cr", "defect": "interstitial Cr", "charge": 1, "unpaired_electrons": 5, "choice_of_charge": "A rough first look in r²SCAN tried the charges +2, +1 and 0, and set aside +2 and 0, for which it had no lowest form that held its carriers. This one was taken as the only one left. It needn't be the stable one at a given Fermi level.", "definition": "The highest point of the lowest path that was found on which the guest can travel without end in at least one direction, counted from the defect's lowest form (a form is a relaxed local minimum), at a fixed charge and spin. As for diffusion in equilibrium, the path needn't pass through that form, though a guest that starts there has to get out of it first. The guest may take a host atom's site while that atom stays beside it (within 3.3 Å for the lowest form, unless the path has a lower one, and about 4.7 Å on the way, or 0.3 Å more in the larger cell). It leaves out the energy to form the defect, and any trapping at others.", "method": "Plane-wave PAW DFT in our DFT code, on the host's r²SCAN lattice, with the supercell fixed and all atoms free. Forms were relaxed from many starts and joined by climbing-image elastic bands, in r²SCAN at 420 eV, in 64 sites with 2×2×2 k-points. The search then went on from its low forms and hops in 128 sites with one mean-value k-point. In all it took 49 relaxations and 10 bands in r²SCAN. r²SCAN's barrier is from single points on the deciding structures, at 520 eV with 2×2×2 k-points. HSE06's adds to each of those the change from r²SCAN to HSE06 in the 64-site cell, where both relaxed the forms and the bands. HSE06 had no search of its own. The number of unpaired electrons was held, and a path on which it changes could be lower. A charged cell has a uniform background, and no correction, which would nearly cancel in a barrier. There is no zero-point, thermal, spin–orbit or added dispersion term.", "known_errors": "Against measured barriers of interstitials, r²SCAN missed 13 in covalent semiconductors, mostly silicon, by 0.11 eV on average (at worst 0.75 too low); 5 of H, Li and He in TiO₂, SnO₂ and In₂O₃ by 0.42 eV on average (at worst 1.15 too low); and 10 loosely measured ones, most in nitrides, by 0.43 eV on average (at worst 1.15 too low). HSE06 did about as well. None was of a halogen or in HfO₂, ZrO₂ or Al₂O₃, and a measured barrier can include trapping or be along a harder direction. The search can miss a lower form or path. A second one, with other random starts and twice the effort, moved 3 of 97 barriers by over 0.1 eV. VASP, on the same structures, came within 0.02 eV of 18 r²SCAN barriers of closed-shell defects in hosts with a gap, on average, and 0.11 at worst.", "migration_barrier_eV": {"r2SCAN": 0.38, "HSE06": 0.42}, "r2SCAN_barrier_is_for_travel": "in all three dimensions", "directions": {"about": "These are r²SCAN's as relaxed, and those by extent count from form A. Directions and planes are in the conventional cell, and stand for their equivalents, which together may span more dimensions than one path does. All but the lowest had a lighter search, and so are upper bounds.", "r2SCAN_barriers_by_extent_of_travel_eV": {"in all three dimensions": 0.37}}, "path": {"about": "Structures and energies here are r²SCAN's as relaxed, before the final single points, and energies count from form A. A letter stands for all of a form's copies by symmetry, and a hop may be taken either way. Up to five of the lowest forms are listed, with those on the path. Other atoms than those named may lie well off their sites.", "forms": {"A": {"r2SCAN_energy_eV": 0.0, "is": "Cr between the sites. Nearest to the guest are 4 Ga at 2.74 to 2.75 Å and 6 Sb at 3.08 to 3.10 Å."}, "B": {"r2SCAN_energy_eV": 0.21, "is": "Cr between the sites. Nearest to the guest are 4 Sb at 2.77 Å and 6 Ga at 3.06 to 3.11 Å."}}, "hops": [{"hop": 1, "between": ["A", "B"], "largest_moves": "Cr by 2.6 Å", "r2SCAN_energies_along_it_eV": [0.0, 0.07, 0.28, 0.37, 0.27, 0.21], "is_the_highest": true}], "a_sequence_of_hops_that_repeats": [1, 1], "at_the_highest_saddle": "Nearest to the guest are 3 Ga at 2.67 to 2.69 Å and 3 Sb at 2.69 to 2.70 Å."}, "r2SCAN_as_relaxed_by_sites_in_the_supercell_eV": {"64": 0.37, "128": 0.38, "64, for the larger cell's form and saddle": 0.37}, "structures": {"about": "The cells are the host's r²SCAN ones. The atoms are those within 4.5 Å of the guest, in Å from it, as r²SCAN relaxed them. The saddle needn't lie beside the lowest form.", "space_group": "F-43m (216)", "conventional_cell_ang": [[6.132, 0.0, 0.0], [0.0, 6.132, 0.0], [0.0, 0.0, 6.132]], "supercell_ang": [[0.0, 12.265, 12.265], [12.265, 0.0, 12.265], [12.265, 12.265, 0.0]], "lowest_form": ["Cr 0.00 0.00 0.00", "Ga -1.59 1.58 1.57", "Ga 1.59 -1.59 1.58", "Ga -1.58 -1.59 -1.59", "Ga 1.59 1.58 -1.60", "Sb 0.00 -0.01 3.08", "Sb 0.00 3.09 -0.02", "Sb -3.09 0.00 -0.01", "Sb 3.09 0.00 -0.01", "Sb 0.00 -3.09 -0.01", "Sb 0.00 0.00 -3.10"], "highest_saddle": ["Cr 0.00 0.00 0.00", "Ga -2.51 0.65 0.65", "Ga 0.66 -2.52 0.66", "Ga 0.66 0.66 -2.52", "Sb 2.31 -0.98 -0.98", "Sb -0.97 2.31 -0.99", "Sb -0.97 -0.99 2.31", "Sb 2.11 2.10 2.10", "Ga 0.62 3.73 0.61", "Ga 0.62 0.61 3.73", "Ga 3.73 0.61 0.61", "Sb -3.98 -0.91 -0.91", "Sb -0.90 -3.99 -0.91", "Sb -0.90 -0.91 -3.99", "Ga -2.43 -2.43 -2.43"]}, "warnings_in_any_run_including_those_set_aside": {"cutoff_below_recommended": "The cutoff of 420 eV is below the recommended 500 eV.", "changed_orbitals": "An atom's p, d or f electrons moved to other orbitals or atoms between two SCF runs.", "unstable_start": "The SCF energy dropped by 0.275 eV from the starting state, which is more than expected.", "neb_end_point": "The last end point is at least 0.205 eV higher than another geometry on the same side of the energy maximum, so the barrier from this end point is underestimated."}, "run_times": ["a first look at one charge, with several r²SCAN relaxations side by side, in our DFT code (65 atoms): 3,997 s on 16 vCPUs (AMD EPYC).", "a stretch of the search, which is many r²SCAN relaxations and elastic bands, in our DFT code, 2 runs (65 to 129 atoms): 1,688 to 5,191 s each on 32 vCPUs (AMD EPYC).", "r²SCAN single point, in our DFT code, 2 runs (65 atoms): 107 to 130 s each on 16 vCPUs (AMD EPYC).", "r²SCAN single point, at the higher cutoff and on the finer mesh, in our DFT code, 2 runs (129 atoms): 450 to 478 s each on 16 vCPUs (AMD EPYC).", "relaxations in r²SCAN and then in HSE06, in our DFT code (65 atoms): 954 s on 16 vCPUs (AMD EPYC).", "elastic bands in r²SCAN and then in HSE06, with their ends' relaxations, in our DFT code (65 atoms): 1,593 s on 32 vCPUs (AMD EPYC).", "HSE06 single point, in our DFT code (65 atoms): 789 s on 16 vCPUs (AMD EPYC)."]}